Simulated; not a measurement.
{"formula": "GdCo4B4", "space_group": "P4_2/nmc", "property": "magnetic ground state among collinear orders", "method": {"name": "r²SCAN", "program": "dft", "known_error": "On metals of V to Ni other than oxides and halides in our tests, it told rightly whether a magnet has a net moment or is an antiferromagnet in 82 of 96, made strong magnets' net moments 14% too large on average, and gave moments to 13 of 22 that have no magnetic order. Its competing phases and elements may have used one too. Put on one zero, their energies agreed within 0.13 meV per atom in nine of ten, but about one magnetic run in fifty ended in another state."}, "notes": ["The moments are spins alone, and a site's is that within a sphere whose radius is about 0.4 of its atom's shortest bond.", "The polarisation is averaged over about 0.1 eV.", "Moments that are too large can reverse the polarisation's sign, as they do in iron.", "A real form can lie above another if it is made at high pressure or temperature. DFT can also misrank two forms, as r²SCAN puts rutile above anatase, and hcp Co above bcc.", "r²SCAN puts the magnetic metals Cr, Fe and Co too low in energy beside many of their compounds, so one that has been made can seem unstable, most of all where that element is among its competing phases.", "In our tests r²SCAN made most magnetic metals' net moments too large, a few by over half. A weak moment can be several times too large, and even a large one may not be real."], "caution": "Some of these results are doubtful; see the notes after them.", "values": {"magnetic_order": "ferromagnetic", "kind_of_order_is_decided_in_this_method": true, "net_moment_μB_per_formula_unit": 9.6, "magnetisation_T": 1.28, "site_moments_μB": {"Gd": 6.96, "Co": 0.68}, "spin_polarisation_at_fermi_level_percent": 63, "list_of_orders": [{"order": "parallel spins", "energy_meV_per_magnetic_atom": 0}, {"order": "spins opposed in none of the Co–Co pairs at 2.45 Å, all at 2.56 Å, half at 2.99 Å and none of the Co–Gd pairs at 2.83 Å", "energy_meV_per_magnetic_atom": 12.8}, {"order": "Co opposed to Gd (spins opposed in none of the Co–Co pairs at 2.45 Å, none at 2.56 Å, none at 2.99 Å and all of the Co–Gd pairs at 2.83 Å)", "energy_meV_per_magnetic_atom": 13.3}, {"order": "spins opposed in all of the Co–Co pairs at 2.45 Å, all at 2.56 Å, none at 2.99 Å and half of the Co–Gd pairs at 2.83 Å (0.5 μB on Co)", "energy_meV_per_magnetic_atom": 35}]}, "structure": {"origin_choice": 2, "cell": {"a": 5.015, "c": 6.947}, "sites": [["Gd", "2a", 0.75, 0.25, 0.75], ["Co", "8g", 0.25, 0.5054, 0.6169], ["B", "8g", 0.25, 0.0748, 0.9093]], "relaxed_in": "r²SCAN", "starting_structure": "a calculated one from the Materials Project"}, "ground_state": {"method": "r²SCAN", "program": "dft", "energy_above_hull_meV_per_atom": 22}, "notes_on_the_results": {"notes": ["By their coarse meshes of k-points, the list's energies can be several meV off.", "The crystal lies 22 meV per atom above another structure of this formula, one built by analogy with a form of SmCo₄B₄, in space group P4_2/n.", "This is the lowest state found from 13 collinear starts. The list's distances and energies, per Gd or Co atom, are from rougher runs with fewer k-points, on the structure relaxed from parallel spins. With the two compared states relaxed and with the full k-points, the best other state lies 11.2 meV per Gd or Co atom higher. The list leaves out further states, from +16.9 up."]}}